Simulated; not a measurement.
{"formula": "K2AgAs3Se6", "space_group": "P2_1/c", "property": "doping limits", "method": {"name": "r²SCAN+rVV10 supercells of the charged native defects, at one k-point, corrected for their size, and set against HSE06's band edges", "program": "VASP 6.6.1, with our DFT code for the band edges and the permittivity, and pydefect 0.10.1 for the correction", "known_error": "Where two crystals' limits differed by 0.75 eV or more, the one with the lower value had reached the higher measured carrier density in 26 of 26 p-type pairs, mostly against three oxides, and 36 of 47 n-type ones, and in wide gaps the limits can be too hopeful by 0.7 eV or more."}, "notes": ["A limit is the Fermi level at which the first of these native defects costs nothing, and says nothing of whether a dopant dissolves or is shallow.", "The remaining notes are on the crystal's structure and ground state.", "r²SCAN+rVV10 puts Cu's and Ag's filled d levels too high, so such a compound's gap is typically 0.6 to 1.1 eV too narrow, and can close."], "values": {"host_band_gap_eV": 2.14, "p_type_limit_above_valence_band_eV": -0.04, "n_type_limit_below_conduction_band_eV": 0.67, "growth_for_these_limits": "the best for each doping", "are_only_lower_bounds": true}, "structure": {"cell": {"a": 12.598, "b": 7.504, "c": 17.93, "beta": 127.96}, "sites": [["K", "4e", 0.0846, 0.1175, 0.2399], ["K", "4e", 0.2813, 0.6331, 0.6133], ["Ag", "4e", 0.0266, 0.0097, 0.4269], ["As", "4e", 0.2816, 0.0919, 0.6575], ["As", "4e", 0.3341, 0.558, 0.3699], ["As", "4e", 0.3863, 0.169, 0.5066], ["Se", "4e", 0.0889, 0.2234, 0.056], ["Se", "4e", 0.1527, 0.6924, 0.229], ["Se", "4e", 0.2158, 0.0943, 0.9196], ["Se", "4e", 0.2522, 0.5844, 0.959], ["Se", "4e", 0.3839, 0.2098, 0.8142], ["Se", "4e", 0.4582, 0.2426, 0.6644]], "relaxed_in": "r²SCAN+rVV10", "starting_structure": "a measured one from the Crystallography Open Database"}, "ground_state": {"method": "r²SCAN+rVV10", "program": "our DFT code", "energy_above_hull_meV_per_atom": 0, "magnetic_order": "none"}, "notes_on_the_results": {"notes": ["The limits are from vacancies of K, Ag, As and Se; interstitial K, Ag, As and Se; the antisites Se on K, Se on Ag, Se on As, K on Se, Ag on Se, As on K, As on Ag, K on As, Ag on As and As on Se. Of the sites of Se, only three were calculated. Net charges are in brackets, with any spin. With its electrons paired, each is taken at its usual charges, or, if it has none, at growing charges of both signs, up to one that is too great for it, and beyond 4 only as far as its ions' full charges lead. Unpaired electrons are tried where one of those states has a level for them. A listed state needn't be the defect's stable one anywhere in the gap, and at a high charge may include carriers that the host traps beside it. The supercell has 96 atoms, and its images lie 14.7 Å apart. There, at one mean-value k-point, away from Γ, VASP relaxed 135 defect structures with PBEsol, and then, with r²SCAN+rVV10, each defect's best at each charge that it held. A relaxation stops, often at its first step in the second functional, once it is predicted to gain under 4 meV more in the first or 8 meV in the second, and that gain is counted. One that runs out of steps may have up to 50 meV left. The size correction (after Kumagai and Oba) uses a static permittivity of 8.9 to 11.8 by axis.", "Aligned by the mean electrostatic potential, HSE06's valence-band top lies 0.30 eV below r²SCAN+rVV10's, and its conduction-band bottom 0.27 eV above r²SCAN+rVV10's, whose gap is 1.57 eV with the supercell's settings. The chemical potentials are bounded by the crystal's competing phases, calculated in our DFT code with r²SCAN+rVV10 at 0 K. Any lower form of its own formula is ignored.", "p-type limit: −0.04 eV, counted from the valence-band top into the gap, and so inside the band. Only with the Fermi level there would interstitial Ag (+) and As on Ag (2+) cost nothing. By HSE06's edges that is too near the edge to tell whether p-type doping is hindered. This is in the growth that favours p-type doping most, with chemical potentials, counted from the elements at 0 K, of −2.48 eV for K, −0.33 eV for Ag, −0.37 eV for As and 0.00 eV for Se, in equilibrium with elemental Se and solid KAsSe₂ from the Materials Project.", "In that growth, with the Fermi level at the valence-band top, the formation energies, in the order in which the donors would pin it, are 0.04 eV for interstitial Ag (+), 0.07 eV for As on Ag (2+), 0.11 eV for Se on As (+), 0.12 eV for Se on Ag (+), 0.87 eV for interstitial As (3+), 0.61 eV for As on K (2+), 0.87 eV for the Se vacancy (2+), 0.89 eV for interstitial As (2+, spin 1/2), 0.48 eV for interstitial K (+), 0.48 eV for Se on K (+), 1.49 eV for K on Se (3+), 1.63 eV for K on Se (2+, spin 1/2), 0.92 eV for As on Ag (+, spin 1/2), 0.99 eV for the Se vacancy (+, spin 1/2), 1.28 eV for Ag on Se (+), 1.36 eV for K on Se (+) and 1.46 eV for As on K (+, spin 1/2). Where a defect costs more at a greater charge, by these energies it never takes that charge with the Fermi level in the gap. Interstitial Ag (+) has 4 Se at 2.63 to 2.91 Å and 1 As at 3.12 Å.", "n-type limit: 0.67 eV, counted from the conduction-band bottom into the gap. With the Fermi level there, the Ag vacancy (−) costs nothing. This is in the growth that favours n-type doping most, with chemical potentials, counted from the elements at 0 K, of −2.26 eV for K, −0.03 eV for Ag, 0.00 eV for As and −0.31 eV for Se, in equilibrium with elemental As, solid Ag₂Se from the Materials Project and solid KAg₃Se₂ from the Materials Project.", "In that growth, with the Fermi level at the conduction-band bottom, the formation energies, in the order in which the acceptors would pin it, are −0.67 eV for the Ag vacancy (−), −1.08 eV for Ag on As (2−), −1.04 eV for K on As (2−), −1.44 eV for the As vacancy (3−), −0.38 eV for the K vacancy (−), −0.19 eV for As on Se (−), −0.15 eV for Se on K (3−), −0.03 eV for Ag on As (−, spin 1/2), −0.05 eV for interstitial Se (2−), −0.01 eV for the As vacancy (2−, spin 1/2), 0.31 eV for Ag on Se (3−), 0.25 eV for the Se vacancy (2−), 0.45 eV for Se on K (2−, spin 1/2), 0.72 eV for K on Se (3−), 0.77 eV for Ag on Se (2−, spin 1/2), 1.09 eV for K on Se (2−, spin 1/2), 0.64 eV for interstitial Se (−, spin 1/2), 0.67 eV for the Se vacancy (−, spin 1/2), 0.69 eV for Se on K (−), 0.94 eV for Ag on Se (−) and 1.73 eV for K on Se (−). Around the Ag vacancy (−), its 4 nearest Se (at first 2.63 to 2.78 Å away) move by up to 0.3 Å inwards, and its nearest Ag (at first 3.08 Å away) moves about 0.15 Å inwards.", "Interstitial As (5+), interstitial As (4+), Se on K (3+), Se on K (2+), Se on Ag (3+), Se on Ag (2+), Ag on Se (3+), Ag on Se (2+), As on K (4+), As on K (3+), As on Ag (4+) and As on Ag (3+) are left out, since each doesn't hold that charge here, and takes electrons from the valence band or from distant atoms. Whether a defect holds a charge was tested only in PBEsol or r²SCAN, so a state that is left out might be held with the Fermi level between r²SCAN's band edge and HSE06's. The p-type limit lies beyond r²SCAN's own band edge, so such a state could pin the Fermi level sooner. Ag on K wasn't calculated, being neutral at the ions' usual charges. But such an added ion may take another charge, so a limit may be too hopeful. A hole or an electron in a wide orbital that is made of a band's own states is taken to move with that band's edge from r²SCAN to HSE06. The formation energies above include that change, which is 0.30 eV for the As vacancy (2−, spin 1/2)."]}, "run_times": {"this_property": ["Our DFT code, r²SCAN single point, 2 runs (48 atoms): 25 s (12 k-points) and 40 s (32 k-points) on 16 vCPUs (Intel Xeon).", "Our DFT code, r²SCAN single point with band energies, 4 runs (48 atoms): from 31 s (18 k-points, bands at 4 k-points) to 2.2 min (12 k-points, bands at 55 k-points) on 16 vCPUs, summing to 5.6 min.", "Our DFT code, HSE06 single point with band energies (48 atoms, 4 k-points, bands at 3 k-points): 1.8 h on 32 vCPUs (Intel Xeon).", "Our DFT code, r²SCAN DFPT Γ-point phonons, permittivity and Born charges with their ground state (48 atoms, 12 k-points, further k-points of its own for the field's response): 22 min on 16 vCPUs (Intel Xeon).", "pydefect, finite-size charge corrections, 174 runs: 1 to 4 s each on 4 vCPUs, summing to 6.7 min.", "Its runs, timed or not, include those on the perfect crystal, and any on an element, but not those behind its hull of competing phases."]}}